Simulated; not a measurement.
{"formula": "ThIrAl", "space_group": "P-62m", "property": "pair of antisites", "of": {"defect": "Al and Ir on each other's sites", "charge": 0}, "method": {"name": "r²SCAN supercell, relaxed in a fixed cell", "program": "dft", "known_error": "It wasn't checked against measurement; in our tests larger cells changed it by up to 0.52 eV, and may change it by more where the two atoms aren't neighbours or leave their sites."}, "notes": ["Two nearby atoms of unlike elements, from among Al, Ir and Th, were exchanged in a supercell of 54 atoms that repeats every 11.0 Å, and all atoms were relaxed in the fixed cell.", "An element's sites are numbered in the order in which the structure lists them.", "The values leave out spin–orbit coupling."], "caution": "The crystal's structure or ground state is in some doubt; see the notes after the results.", "values": {"energy_to_exchange_two_nearby_atoms_eV": 2.41}, "structure": {"cell": {"a": 7.183, "c": 4.159}, "sites": [["Th", "3f", 0.4206, 0, 0], ["Ir", "1a", 0, 0, 0], ["Ir", "2d", "1/3", "2/3", 0.5], ["Al", "3g", 0.7734, 0, 0.5]], "relaxed_in": "r²SCAN", "starting_structure": "a calculated one from the Materials Project"}, "ground_state": {"method": "r²SCAN", "program": "dft", "energy_above_hull_meV_per_atom": 0, "magnetic_order": "none"}, "notes_on_the_results": {"notes": ["The cheapest pair that stays exchanged is Al–Ir2 (2.86 Å), whose exchange takes 2.41 eV.", "The mean distance to the atoms that were nearest to each site goes from 2.77 to 2.91 Å with Ir on Al's site (3 Ir and 3 Al, which end at 2.49 to 3.18 Å) and from 2.95 to 2.95 Å with Al on Ir2's site (6 Th, 1 Ir and 2 Al, which end at 2.49 to 3.07 Å). Those atoms are each site's nearest before the swap, and needn't be so afterwards.", "A learned potential (PET-OMat) gave DFT its first guesses, and found no other low minimum by pushing the atoms around this pair, leaving aside any in which it goes back. Also relaxed: Al–Ir1 (2.64 Å), 0.13 eV higher; Al–Th (3.28 Å), 0.14 eV higher; Al–Th (3.34 Å), 0.42 eV higher; Ir2–Th (5.54 Å), 5.10 eV higher; Ir2–Th (6.23 Å), 5.56 eV higher. Part of that comparison is only on the relaxation's coarser k-points. Ir2–Th (2.99 Å) and Ir1–Th (3.02 Å) don't count, since on relaxing one of the two atoms goes back to its own site. Ir2–Th (5.54 Å), which is much dearer, fails a check, so its own energy is unsure. One Ir lies 6.2 Å away, about as far as the supercell reaches, yet its bond to one Al, which is 4.5 Å from the defect, goes from 2.86 to 3.12 Å. So the distortion may be that of the defect and its copies together, and a lone one's may differ. A further pair was relaxed only with that potential, which can't rule out Ir1–Th (4.16 Å).", "The remaining notes are on the crystal's structure and ground state.", "Learned potentials relaxed some other structures of this formula and put them higher, and DFT didn't calculate them, so one may still be lower."]}, "run_times": {"this_property": ["The learned potential PET-OMat, relaxations of a supercell with an antisite pair, 2 runs (54 atoms): 47 s (6 defect positions) and 56 s (3 defect positions) on 16 vCPUs.", "r²SCAN relaxation in a fixed cell, 10 runs (54 atoms, 3×3×3 k-mesh): from 48 s (6 steps) to 6.7 min (15 steps) on 16 vCPUs, summing to 29 min.", "r²SCAN single point, 21 runs: from 57 s (54 atoms, 3×3×3 k-mesh, spin-polarised) to 7.1 min (54 atoms, 175 k-points) on 16 vCPUs, summing to 82 min.", "r²SCAN single point (9 atoms, 162 k-points): 20 s on 4 vCPUs (Intel Xeon).", "Together these used 30 vCPU-hours.", "Its runs, timed or not, include those on the perfect crystal."]}}